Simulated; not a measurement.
{"formula": "TaCoNi2", "space_group": "P4/mmm", "property": "relaxed structure and formation energy", "method": {"name": "r²SCAN", "program": "dft", "known_error": "On alloys and other crystals with few anions or none in our tests, it missed measured formation enthalpies by 0.05 eV per atom and volumes by 1.5% on average. Its competing phases and elements may have used any of our builds. Put on one zero, their energies agreed within 0.13 meV per atom in nine of ten, but about one magnetic run in fifty ended in another state."}, "notes": ["A learned potential took the relaxation's first steps, and DFT finished it. No distortion of lower symmetry was looked for, except any that an order of spins or orbitals brings, so the crystal may be unstable against one.", "The values with spin–orbit coupling rest on a further run, with no atom moved. All the others leave it out.", "The hull is built from a list of measured and predicted phases of these elements, in the same method. Most of those were relaxed by a learned potential and then loosely by DFT, which in a few left the potential's cell as it was.", "In our tests the cohesive energies of 22 transition metals missed by 0.4 eV per atom on average, and a compound carries its elements' errors in proportion.", "The states at the Fermi level are averaged over about 0.1 eV.", "The formation energy is relative to bcc Ta, ferromagnetic fcc Co (lower in r²SCAN than its usual form) and ferromagnetic fcc Ni.", "r²SCAN puts the magnetic metals Cr, Fe and Co too low in energy beside many of their compounds, so one that has been made can seem unstable, most of all where that element is among its competing phases. In our tests, the formation energies of CoSb, Co₂P, Zr₂Co, HfCo₂, FeGe, FeSi and Cr₃Si lay about 0.1 to 0.2 eV per atom above measured ones, but those of Pt's alloys with Cr or Fe (CrPt₃, FePt, FePt₃ and Fe₃Pt) lay about as far below."], "structure": {"cell": {"a": 3.562, "c": 3.739}, "sites": [["Ta", "1a", 0, 0, 0], ["Co", "1c", 0.5, 0.5, 0], ["Ni", "2e", 0, 0.5, 0.5]], "relaxed_in": "r²SCAN", "before_relaxation": {"source": "a calculated one from the Alexandria database", "space_group": "P4/mmm", "cell": {"a": 3.596, "c": 3.788}, "sites": [["Ta", "1a", 0, 0, 0], ["Co", "1c", 0.5, 0.5, 0], ["Ni", "2e", 0, 0.5, 0.5]]}}, "values": {"formation_energy_eV_per_atom": -0.234, "energy_above_hull_meV_per_atom": 34, "cohesive_energy_eV_per_atom": 5.73, "band_gap_eV": 0.0, "states_at_fermi_level_per_eV_per_atom": 0.14, "unenhanced_sommerfeld_coefficient_mJ_per_K2_per_mol_of_atoms": 0.33, "density_g_per_cm3": 12.5, "volume_Å3_per_atom": 11.86, "magnetic_order": "none", "formation_energy_with_spin_orbit_eV_per_atom": -0.24, "band_gap_with_spin_orbit_eV": 0.0, "states_at_fermi_level_with_spin_orbit_per_eV_per_atom": 0.15, "dimensions_of_bonding": 3, "is_polar": false, "nearest_neighbours_Å": {"Ni–Ni": 2.52, "Ta–Co": 2.52}, "neighbours": {"Ta": "4 Co at 2.52 Å and 8 Ni at 2.58 Å [cuboctahedron]", "Co": "4 Ta at 2.52 Å and 8 Ni at 2.58 Å [cuboctahedron]", "Ni": "4 Ni at 2.52 Å, 4 Ta at 2.58 Å and 4 Co at 2.58 Å [cuboctahedron]"}, "shortest_distances_of_other_pairs_Å": {"Ta–Ta": 3.56, "Co–Co": 3.56}, "lowest_mixture_of_other_formulas": [{"formula": "TaNi3", "space_group": "I4/mmm", "share_of_atoms": 0.5, "formation_energy_eV_per_atom": -0.341, "structure_is_from": "the Materials Project"}, {"formula": "TaCo2Ni", "space_group": "Cmcm", "share_of_atoms": 0.5, "formation_energy_eV_per_atom": -0.194, "structure_is_from": "our own calculations"}], "energy_above_that_mixture_meV_per_atom": 34}, "notes_on_the_results": {"notes": ["Another structure of this formula, one from the Materials Project in space group Amm2, lies 21 meV per atom below the crystal. That structure has a formation energy of −0.255 eV per atom and 11.8 Å³ per atom, and is listed with 8 atoms in its primitive cell. On its own mesh of k-points, that structure's gap is zero in r²SCAN.", "No lower state came from starting with parallel or opposed spins.", "Its electrons could fill whole bands, but these overlap the next by at least 1.77 eV."]}, "run_times": {"relaxation_and_ground_state": ["The learned potential PET-OMat, first guess at the structure, which DFT may not use (4 atoms): 8 s on 4 vCPUs (AMD EPYC).", "r²SCAN single point, 10 runs: from 4 s (4 atoms, 768 k-points, light settings) to 16 s (8 atoms, 320 k-points, spin-polarised, light settings) on 4 vCPUs (AMD EPYC), summing to 89 s.", "r²SCAN relaxation (4 atoms, 768 k-points, 5 steps): 8 s on 4 vCPUs (AMD EPYC).", "r²SCAN relaxation (4 atoms, 4,356 k-points, 4 steps): 12 s on 16 vCPUs (AMD EPYC).", "r²SCAN single point with band energies (4 atoms, 896 k-points, bands at 382 k-points): 7 s on 4 vCPUs (AMD EPYC).", "r²SCAN single point with density of states (4 atoms, 2,916 k-points): 13 s on 4 vCPUs (AMD EPYC).", "r²SCAN+SOC single point with density of states (4 atoms, 2,916 k-points): 18 s on 16 vCPUs (AMD EPYC).", "Together these used 16 vCPU-minutes."]}}